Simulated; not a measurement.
{"formula": "SrAg3S3", "space_group": "R-3", "property": "orbital make-up of the electronic states", "method": {"name": "r²SCAN, with Löwdin's projections of the states", "program": "our DFT code", "known_error": "In our tests on 61 crystals, our DFT code and VASP agreed within 0.05 eV on a centre and 1 point on a share nine times in ten, but another choice of orbitals often changes a share by 10 to 60% of itself, and typically moves a centre by 0.1 eV, or by 0.3 for an early metal's d and 0.7 for a metal's p."}, "notes": ["Our DFT code projects the states on free atoms' orbitals, made orthogonal by Löwdin's method, and our own script averages over energy, so counts and shares are approximate.", "A shell's centre is the mean energy of the middle 80% of its filled states, over all its element's atoms, and its marks are the means around their 10% and 90% points. Its count includes its share of the bonds, so a formally empty shell has one too.", "Energies are from the Fermi level, and states are counted down to −12 eV, or −17 for S 3p. A shell may have gaps between its marks, so its centre is a mean and needn't be a level. Weight in a distant band can pull a mark far out, and the centre too.", "Densities of states are of both spins, and are converged to about 5%, except beside narrow peaks and in dips. Those at the Fermi level are averaged over about 0.1 eV, so beside a steep edge they take in its tail.", "The rest of the states lies in shells that aren't named, such as most elements' outer s, or in no orbital, as between the atoms. Most metals' empty p shells aren't projected on, so their neighbours' counts and shares take in part of that weight.", "The empty d shell of Sr is projected on for the shares, and not for the counts.", "The d shell of Sr is wide enough to take in part of the neighbours' states, so its weight at the Fermi level can be too high."], "structure": {"cell": {"a": 7.285, "c": 21.285}, "sites": [["Ag", "18f", 0.0019, 0.318, 0.1203], ["Sr", "6c", 0, 0, 0.3336], ["S", "18f", 0.0013, 0.3454, 0.9149]], "relaxed_in": "r²SCAN", "starting_structure": "a calculated one from the Alexandria database"}, "values": {"filled_shells": {"Ag 4d": {"electrons_per_atom": 9.8, "centre_eV": -3.42, "lower_mark_eV": -4.6, "upper_mark_eV": -1.4}, "S 3p": {"electrons_per_atom": 5.1, "centre_eV": -2.5, "lower_mark_eV": -4.6, "upper_mark_eV": -0.3}}, "states_at_the_fermi_level_per_eV_per_atom": 0.72, "mean_states_per_eV_per_atom_in_ranges_from_the_fermi_level": {"−1.5 to 0 eV": 0.88, "−0.3 to 0 eV": 1.07, "0 to 0.3 eV": 0.43, "0 to 1.5 eV": 0.096}, "shares_at_the_fermi_level_percent": {"S 3p": 66, "Ag 4d": 29, "Sr 4d": 3, "the rest": 3}, "states_at_the_fermi_level_per_eV_per_atom_of_its_element": {"Ag 4d": 0.48, "Sr 4d": 0.13, "S 3p": 1.11}}, "ground_state": {"method": "r²SCAN", "program": "our DFT code", "energy_above_hull_meV_per_atom": 101, "magnetic_order": "none"}, "notes_on_the_results": {"notes": ["Within 1.5 eV of the Fermi level the density of states, per eV and atom and averaged over about 0.1 eV, is highest (1.25) at −0.25 eV. It stays above half of that from −1.23 to +0.08 eV. Within 1.5 eV of the Fermi level it is lowest (0.000) at +1.20 eV."]}, "run_times": {"this_property": ["Our DFT code, r²SCAN single point with density of states, 2 runs (14 atoms, 6×6×6 k-mesh, 11×11×11 k-mesh for the density of states): 65 to 71 s each on 16 vCPUs (Intel Xeon).", "Of these, the runs added for the analysis of the shells (methods run: r²SCAN) used 17 vCPU-minutes.", "Of these, the runs added for the analysis of the Fermi level (methods run: r²SCAN) used 19 vCPU-minutes.", "A calculation may also rest on runs that weren't added for it."]}}